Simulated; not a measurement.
{"formula": "HfZrTiNi2Pd2As4", "space_group": "Pm", "property": "orbital make-up of the electronic states", "method": {"name": "r²SCAN, with Löwdin's projections of the states", "program": "our DFT code", "known_error": "In our tests on 61 crystals, our DFT code and VASP agreed within 0.05 eV on a centre and 1 point on a share nine times in ten, but another choice of orbitals often changes a share by 10 to 60% of itself, and typically moves a centre by 0.1 eV, or by 0.3 for an early metal's d and 0.7 for a metal's p."}, "notes": ["Our DFT code projects the states on free atoms' orbitals, made orthogonal by Löwdin's method, and our own script averages over energy, so counts and shares are approximate.", "A shell's centre is the mean energy of the middle 80% of its filled states, over all its element's atoms, and its marks are the means around their 10% and 90% points. Its count includes its share of the bonds, so a formally empty shell has one too.", "Energies are from the Fermi level, and states are counted down to −12 eV, or −17 for Hf 5d, Zr 4d, Ti 3d, As 4s and As 4p. A shell may have gaps between its marks, so its centre is a mean and needn't be a level. Weight in a distant band can pull a mark far out, and the centre too.", "Densities of states are of both spins, and are converged to about 5%, except beside narrow peaks and in dips. Those at the Fermi level are averaged over about 0.1 eV, so beside a steep edge they take in its tail.", "The rest of the states lies in shells that aren't named, such as most elements' outer s, or in no orbital, as between the atoms. Most metals' empty p shells aren't projected on, so their neighbours' counts and shares take in part of that weight.", "These states are calculated without spin–orbit coupling, which would split Hf 5d."], "values": {"filled_shells": {"Hf 5d": {"electrons_per_atom": 3.1, "centre_eV": -3.29, "lower_mark_eV": null, "upper_mark_eV": -0.8}, "Zr 4d": {"electrons_per_atom": 3.1, "centre_eV": -3.17, "lower_mark_eV": -8.0, "upper_mark_eV": -0.9}, "Ti 3d": {"electrons_per_atom": 2.9, "centre_eV": -2.32, "lower_mark_eV": -6.0, "upper_mark_eV": -0.6}, "Ni 3d": {"electrons_per_atom": 8.9, "centre_eV": -2.4, "lower_mark_eV": -4.2, "upper_mark_eV": -1.1}, "Pd 4d": {"electrons_per_atom": 9.2, "centre_eV": -3.77, "lower_mark_eV": -5.6, "upper_mark_eV": -1.8}, "As 4s": {"electrons_per_atom": 1.5, "centre_eV": -12.25, "lower_mark_eV": -13.1, "upper_mark_eV": -8.1}, "As 4p": {"electrons_per_atom": 3.8, "centre_eV": -4.36, "lower_mark_eV": -6.5, "upper_mark_eV": -1.4}}, "states_at_the_fermi_level_per_eV_per_atom": 0.18, "mean_states_per_eV_per_atom_in_ranges_from_the_fermi_level": {"−1.5 to 0 eV": 0.54, "−0.3 to 0 eV": 0.16, "0 to 0.3 eV": 0.48, "0 to 1.5 eV": 0.63}, "shares_at_the_fermi_level_percent": {"Ti 3d": 28, "Ni 3d": 21, "As 4p": 14, "Hf 5d": 12, "Zr 4d": 11, "Pd 4d": 8, "As 4s": 1, "the rest": 4}, "states_at_the_fermi_level_per_eV_per_atom_of_its_element": {"Hf 5d": 0.23, "Zr 4d": 0.23, "Ti 3d": 0.56, "Ni 3d": 0.21, "Pd 4d": 0.078, "As 4s": 0.006, "As 4p": 0.072}}, "structure": {"cell": {"a": 6.491, "b": 3.834, "c": 7.342, "beta": 91.04}, "sites": [["Hf", "1a", 0, 0, 0], ["Zr", "1b", 0.4447, 0.5, 0.5124], ["Ti", "1a", 0.5144, 0, 0.1265], ["Ni", "1a", 0.5968, 0, 0.7693], ["Ni", "1b", 0.3549, 0.5, 0.8782], ["Pd", "1a", 0.1187, 0, 0.3836], ["Pd", "1b", 0.819, 0.5, 0.256], ["As", "1a", 0.222, 0, 0.7118], ["As", "1a", 0.7269, 0, 0.4592], ["As", "1b", 0.2398, 0.5, 0.1784], ["As", "1b", 0.7214, 0.5, 0.9161]], "relaxed_in": "r²SCAN", "starting_structure": "a calculated one from the Open Quantum Materials Database"}, "ground_state": {"method": "r²SCAN", "program": "our DFT code", "energy_above_hull_meV_per_atom": 21, "magnetic_order": "none"}, "notes_on_the_results": {"notes": ["Part of Hf 5d lies far down, among the s bands, which pull its lower mark down to −8.8 eV, so that isn't given as a value.", "Within 1.5 eV of the Fermi level the density of states, per eV and atom and averaged over about 0.1 eV, is highest (1.17) at −0.80 eV. It stays above half of that from −1.08 to −0.63 eV. Within 1.5 eV of the Fermi level it is lowest (0.15) at −0.05 eV."]}, "run_times": {"this_property": ["Our DFT code, r²SCAN single point with density of states (11 atoms, 270 k-points, 1,530-point k-mesh for the density of states): 2.2 min on 16 vCPUs (Intel Xeon)."]}}